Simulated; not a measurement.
{"formula": "HfCr4Al", "space_group": "F-43m", "property": "magnetic ordering temperature, exchange couplings and magnons", "method": {"name": "r²SCAN linear response, with a classical Monte Carlo", "program": "The DFT code and UppASD 6.0.2"}, "notes": ["The spins are turned slightly, with all the electrons free to relax, and the energy is mapped on E = −Σ J e·e over pairs of unit vectors, so a positive J favours parallel spins.", "The response is on a k-mesh of 500 points, with 132 empty bands and a smearing of 0.1 eV.", "The model leaves out anisotropy, which can hold a collinear order against a small gain.", "The Curie–Weiss temperature is much rougher than an ordering temperature, and can have the wrong sign where couplings compete.", "A coupling's neighbours are the number of such pairs that an atom of its first site has, on average.", "The values leave out spin–orbit coupling.", "The remaining notes are on the crystal's structure and ground state.", "r²SCAN puts the magnetic metals Cr, Fe and Co too low in energy beside many of their compounds, so one that has been made can seem unstable, most of all where that element is among its competing phases.", "r²SCAN can give a metal moments that are too large, or that the real one lacks, and can choose the wrong order."], "caution": "Some of these results are doubtful; see the notes after them.", "values": {"neel_temperature_K": null, "mean_field_temperature_K": null, "curie_weiss_temperature_K": -3070, "model_keeps_the_order": false, "magnon_bandwidth_meV": null, "mean_spins_with_what_they_induce_μB": {"Cr": 2.53}, "chief_couplings": [{"pair": "Cr–Cr", "distance_Å": 2.52, "neighbours": 1, "spins": "opposed", "J_meV": -199.0}, {"pair": "Cr–Cr", "distance_Å": 2.52, "neighbours": 2, "spins": "half opposed", "J_meV": -140.7}, {"pair": "Cr–Cr", "distance_Å": 2.54, "neighbours": 2, "spins": "opposed", "J_meV": -162.2}, {"pair": "Cr–Cr", "distance_Å": 2.54, "neighbours": 1, "spins": "parallel", "J_meV": -73.2}, {"pair": "Cr–Cr", "distance_Å": 4.38, "neighbours": 12, "spins": "33% opposed", "J_meV": {"from": -8.2, "to": 6.2}}, {"pair": "Cr–Cr", "distance_Å": 5.06, "neighbours": 12, "spins": "67% opposed", "J_meV": {"from": -4.1, "to": 4.4}}, {"pair": "Cr–Cr", "distance_Å": 5.66, "neighbours": 12, "spins": "67% opposed", "J_meV": {"from": -11.5, "to": 19.3}}, {"pair": "Cr–Cr", "distance_Å": 6.7, "neighbours": 4, "spins": "parallel", "J_meV": 3.9}, {"pair": "Cr–Cr", "distance_Å": 6.7, "neighbours": 4, "spins": "half opposed", "J_meV": 2.1}, {"pair": "Cr–Cr", "distance_Å": 6.7, "neighbours": 4, "spins": "half opposed", "J_meV": -0.8}]}, "structure": {"cell": {"a": 7.158}, "sites": [["Hf", "4a", 0, 0, 0], ["Cr", "16e", 0.6245, 0.6245, 0.6245], ["Al", "4c", 0.25, 0.25, 0.25]], "relaxed_in": "r²SCAN", "starting_structure": "a calculated one from the Alexandria database"}, "ground_state": {"method": "r²SCAN", "program": "dft", "energy_above_hull_meV_per_atom": 289, "magnetic_order": "antiferromagnetic"}, "notes_on_the_results": {"notes": ["In this calculation it is a metal.", "All of one atom's couplings add up to: Cr +463 meV. In such a sum each counts as positive where it favours this order. The model fades them out between 7 and 14 Å, and each sum is of the faded ones, though the chief couplings are given whole. Pairs that the crystal's symmetry relates have different couplings in this order, which no Heisenberg model on a rigid lattice would give. One cause may be that the order strains the cell, so that the pairs' lengths differ from those listed by up to 0.25 Å. The couplings are therefore averaged for all but the magnons, and then add up to: Cr +313 meV. In the model, parallel spins lie 553 meV per spin above this order, with the structure held.", "Cooled in UppASD, the model ends in another collinear order, 9.6 meV per spin below this order. That gain is 5.8% of the cooled state's energy. In that state the Cr–Cr pairs at 2.52 Å that are opposed in this order have a mean cosine of 0.00, and the Cr–Cr pairs at 2.52 Å that are parallel in this order have a mean cosine of −1.00.", "In a classical Monte Carlo (UppASD) the cooled state orders at 254 K, against 1290 K in mean field. Since that state isn't the collinear order that was calculated, neither of its temperatures is given as a value. Couplings from small turns may not hold so far from the calculated order, so they suggest only that turning some spins would lower it.", "The remaining notes are on the crystal's structure and ground state.", "In its magnetic order, a distortion strains the crystal by up to 2.1% and shifts atoms by up to 0.09 Å, which is averaged out in the structure that is given."]}, "run_times": {"this_property": ["r²SCAN single point (12 atoms, 96 k-points, spin-polarised, light settings): 18 s on 4 vCPUs (AMD EPYC).", "r²SCAN single point with exchange couplings (12 atoms, 500 k-points, spin-polarised): 1.9 h on 16 vCPUs (Intel Xeon).", "UppASD, classical Heisenberg Monte Carlo temperature scan with the model's ground state and spin waves (8 spins and 2,000 couplings per cell, supercells of some thousands of spins): 44 s on 16 vCPUs (AMD EPYC).", "Together these used 30 vCPU-hours."]}}